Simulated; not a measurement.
{"formula": "VAsO4", "space_group": "P2_1/c", "property": "magnetocrystalline anisotropy and orbital moments", "method": {"name": "r²SCAN with spin–orbit coupling, in the projected form, by second variation, without the spins' canting", "program": "dft", "known_error": "Our tests hardly cover such a crystal, and so don't give its error. r²SCAN has no unique form for spins that can tilt. On 60 random magnets with small cells, in the DFT code but with older PAW data and coarser k-meshes, the spin–orbit part in its multicollinear form, which we trust less, differed from the projected form's by a median of 21%, and had the other sign for 6."}, "notes": ["The anisotropy is for 0 K, and includes the dipolar energy. We haven't tested the orbital moments against measurements.", "The remaining notes are on the crystal's structure and ground state.", "r²SCAN can choose the wrong magnetic order, or give one to a crystal that really has none."], "caution": "Some of these results are doubtful; see the notes after them.", "structure": {"cell": {"a": 6.412, "b": 5.961, "c": 7.916, "beta": 113.13}, "sites": [["V", "4e", 0.1331, 0.1082, 0.2118], ["As", "4e", 0.294, 0.6013, 0.1441], ["O", "4e", 0.1134, 0.6705, 0.5701], ["O", "4e", 0.1459, 0.0534, 0.7441], ["O", "4e", 0.2879, 0.4871, 0.9496], ["O", "4e", 0.449, 0.1691, 0.2068]], "relaxed_in": "r²SCAN", "starting_structure": "a calculated one from the Materials Project"}, "values": {"anisotropy_constant_MJ_per_m3": 0.042, "anisotropy_energy_meV_per_magnetic_atom": 0.018, "easy_axis": "[0.70 0 1]", "hard_axis": "[1 0 −0.18]", "direction_is_clear_of_the_known_error": false, "spin_magnetisation_T": 0.34, "orbital_moments_μB": {"spins along [0.70 0 1]": {"V": -0.039}, "spins along b": {"V": -0.038}}}, "ground_state": {"method": "r²SCAN", "program": "dft", "energy_above_hull_meV_per_atom": 164, "magnetic_order": "ferromagnetic"}, "notes_on_the_results": {"notes": ["These values may be far off, even in sign, since it is an insulator whose V has 2 of one spin's d orbitals, and none of the other's, over 80% full.", "Spin–orbit coupling is added to the collinear state by second variation. In r²SCAN the spin moments within atomic spheres are V 1.44 μB. Without spin–orbit coupling, and on a rough k-mesh, the gap is about 0.9 eV.", "The easiest direction comes out as [0.70 0 1]. Spins along b cost 0.0181 meV per magnetic atom more, and along [1 0 −0.18], the hardest, 0.1264. The barrier between the first two is K = 0.042 MJ/m³. K is less than semilocal functionals usually miss by in an insulator, so which direction is easier isn't settled.", "In meV per magnetic atom, the energy along b less that along [0.70 0 1] is made of +0.0188 from spin–orbit coupling in second variation and −0.0007 from the dipolar fields between the atoms (without a sample's shape). Half the change in each element's spin–orbit energy is V +0.0156, As +0.0005, O +0.0026. That splits what two elements cause together equally between them, and would add up to the first part if second order were exact.", "Orbital moments are means over a site's atoms, projected on orthogonalised (Löwdin) atomic orbitals, in second variation, and positive where parallel to the atom's spin.", "The anisotropy field 2|K|/M would be 0.312 T and the hardness 0.68, but no field, magnetic hardness or energy product is given as a value, since K's sign isn't settled.", "The dipolar part is summed over the spin density of the run without spin–orbit coupling. It leaves out each atom's field on itself, taking an atom to be all the points that lie nearest to it. With touching spheres as the atoms, it would be −0.0011 meV per magnetic atom, in place of −0.0007.", "In its projected form, r²SCAN sees the spin density only along the direction that is being tested, so a tilt of the spins away from that direction has no exchange field. Symmetry lets the spins cant when they lie along some of these directions. The projected form leaves out the energy of that canting, which can exceed the whole anisotropy, and reverse its sign. Second variation in the multicollinear form, which includes canting but can also give an ion a false anisotropy, above all one of spin ½, would make the whole energy along b less that along [0.70 0 1] +0.0075 meV per magnetic atom, in place of +0.0181, and [1 0 −0.26] the easiest direction.", "The finest k-mesh has 576 points, with a smearing of 0.05 eV. The directions are compared by their free energies at that smearing. The PAW data and the cutoff, of 594 eV, are the defaults of the DFT code.", "The remaining notes are on the crystal's structure and ground state.", "Another structure of this formula, one built by analogy with a form of VPO₄, in space group Cmcm, lies 90 meV per atom below the crystal.", "Without a U, the gap in r²SCAN of a compound with moments on an open d shell can be several times too narrow."]}, "run_times": {"this_property": ["r²SCAN single point (24 atoms, 72 k-points, spin-polarised): 31 s on 8 vCPUs (Intel Xeon).", "NumPy and SciPy, dipolar sum over the spin density: 14 s on 8 vCPUs (Intel Xeon).", "r²SCAN single point with force-theorem magnetic anisotropy, continued from the converged state, 2 runs (24 atoms, 72 k-points, 576-point k-mesh for the non-self-consistent bands, spin-polarised): 4.8 to 5.7 min each on 8 vCPUs (Intel Xeon).", "Together these used 90 vCPU-minutes."]}}